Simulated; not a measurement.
{"formula": "Sr2NiIrGa4", "space_group": "Amm2", "property": "Bader charges", "method": {"name": "r²SCAN, with Bader's analysis of the density", "program": "our DFT code", "known_error": "In our tests on over 100 crystals, our DFT code's and VASP's mean charges of an element differed by 0.01 e in the median, and by about 0.3 e at most, in perchlorates, where our DFT code's match a calculation with all the electrons."}, "notes": ["Sites are numbered by element in the order of the structure's list, and are given only where an element's atoms differ by 0.05 e or more.", "A Bader charge is not an oxidation state: in a salt it's usually smaller, and in an alloy it also counts how the atoms share the space.", "Our own script averages the atoms' charges, and gives any maximum of the density on a bond between two like atoms of a non-metal or metalloid to those atoms.", "Electrons between the atoms, as in an electride, count as an atom's unless the density has a maximum there.", "The values leave out spin–orbit coupling."], "structure": {"cell": {"a": 7.201, "b": 4.097, "c": 11.262}, "sites": [["Sr", "2a", 0, 0, 0], ["Sr", "2b", 0.5, 0, 0.1023], ["Ni", "2a", 0, 0, 0.2677], ["Ir", "2b", 0.5, 0, 0.831], ["Ga", "4c", 0.1825, 0, 0.7249], ["Ga", "4c", 0.2989, 0, 0.3707]], "relaxed_in": "r²SCAN", "starting_structure": "a calculated one from the Open Quantum Materials Database"}, "values": {"mean_charges_e": {"Sr": 1.35, "Ni": -0.77, "Ir": -1.53, "Ga": -0.1}, "charges_of_unlike_sites_e": {"Ga1": -0.19, "Ga2": -0.01}, "mean_basin_volumes_Å3": {"Sr": 19.7, "Ni": 17.5, "Ir": 26.1, "Ga": 20.8}}, "ground_state": {"method": "r²SCAN", "program": "our DFT code", "energy_above_hull_meV_per_atom": 31, "magnetic_order": "none"}, "run_times": {"this_property": ["Our DFT code, r²SCAN single point with Bader charges (8 atoms, 540 k-points): 44 s on 4 vCPUs (AMD EPYC)."]}}